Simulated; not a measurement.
{"film": "Mo", "face": "Mo(111)", "precursor": "MoCp(CO)2(NO)", "co_reactants": ["NH3"], "abbreviations": {"CpH": "cyclopentadiene, C5H6", "Cp": "cyclopentadienyl, C5H5"}, "about": "A calculated cycle of thermal atomic layer deposition (ALD), in growth on one face of the film itself, so it says nothing of nucleation on another material. Its values are calculated, and use a measurement only where they say so. The precursor and the process may never have been tried, and volatility wasn't calculated. * marks an adsorbed species, (g) a gas and (s) a solid. Formulas show which atoms are joined, and no multiple bonds.", "caveat": "In rev-vdW-DF2's tests of this slab with Cl, CO and an adatom, a finer k-mesh than the energies' moved an energy of adsorption by up to 0.03 eV (1.5%), a wider cell (where the site was the same) by 0.010 eV (0.6%), and more held layers by 0.06 eV (3.7%), where the percentages are of those energies' mean size.", "series": ["Thermal ALD on Mo(111) with NH3, in which the metal's precursor changes", "Thermal ALD on Mo(111) from MoCp(CO)2(NO), in which the co-reactant changes", "Thermal ALD from MoCp(CO)2(NO) and NH3, in which the film or its face changes"], "conditions": "MoCp(CO)2(NO) at 10 Pa for 2 s, then NH3 at 100 Pa for 10 s, each followed by 5 s in vacuum.", "method": {"slab": "The slab was cut from the crystal at rev-vdW-DF2's lattice (a = 3.149 Å), and is 9.7 Å thick, with its lowest 50% of atoms held. In rev-vdW-DF2 its surface energy is 8% above that of the lowest face that was tried, (110).", "dft": "Plane-wave PAW DFT in our DFT code. Each adsorbed fragment and each step was calculated alone on a slab about 11 to 14 Å wide. Learned potentials proposed poses and paths, and rev-vdW-DF2 gave the structures and the adsorbates' harmonic vibrations. r²SCAN+rVV10, optB88-vdW and RPBE are single points on those. optB88-vdW is close kin to rev-vdW-DF2, so their agreement shows little. RPBE has no dispersion, and can leave a molecule unbound on those structures, which acts as a false barrier to its landing, so its kinetics means little for bulky precursors.", "network": "The steps were listed by rule: the loss of each ligand, the scissions of small fragments, chosen transfers of H and of ligands, and the ways to volatile products. A step outside that list may be faster. A metal complex or silane that any of our cycles doses is taken only in the pose in which it lands, even where a step makes it on the face. Some have a form that is lower by 0.2 to about 2 eV, so such a step can be far too slow. A larger ligand breaks down only by the one or two routes that a rough search with the learned potential PET-MAD found easiest, and takes H in one order. That choice matters: for one Ru precursor, adding other cycles' carbon fragments cut the growth 7 to 600 times, and the precursor's own deposition thousands of times.", "rates": "Harmonic transition-state theory, on the adsorbates' own modes less a saddle's lowest, with those under 50 cm⁻¹ raised to that, and ideal gases with their full entropy. There's no tunnelling, and equivalent paths count once. Diffusion and a molecule's landing in its adsorbed state are assumed to have no barrier. An atom joins or leaves a solid, with no barrier, as a bare adatom. On a flat face a lone one usually lies well above the solid, so the last ligand may leave more easily at a real step or island. A metal atom can also do so with one of the face's O, as at a kink, and in a further run with one halogen. Either can give etching, which may or may not be real. Where DFT's layers of a compound film's own elements, or of Al or Zn, gather into islands, atoms also pass straight between those and the solids, which can speed etching as well as growth, though a step's values are a lone adatom's. Other atoms first have to leave theirs.", "simulation": "Our own mean-field rate equations, with 15 sites a nm² and nothing fitted to measurements, ran from the clean face for up to 100 cycles. Residues can go on building up for thousands, so even a growth that isn't marked as still changing may later fall, or stop. By-products never return, one with a metal, Si or B but no C or H leaves no faster than its vapour pressure in that functional allows (where it isn't also a reactant, and the calculated solids and 100 Pa of O2 can make it up; RPBE's is often many powers of ten above the others', and can give false etching), and the face keeps its structure. In a cycle, residues stay on top and block the face, and a solid that their chemical potentials favour is only noted. The precursor was also run by itself, on the steps that all its cycles on this face share, and once more with its metal's carbides, nitrides, oxides and phosphides free to grow and one atomic layer of the film within reach. Any carbon of its own can also become graphite, with no barrier, in a third such run, and in no other. In those three its own O, and its N except on a nitride, are crowded as its other fragments are. No other solid has a surface of its own, so the model can miss the growth of an oxide that ends a real window. The cycles ended sooner only where they repeated exactly, or were very slow to integrate. Any others are marked as still changing if their deposit varied by over 5% plus 0.005 atoms a nm² in the last 30, unless they swing. A swing's mean can depend on the time steps. Bare foreign adatoms that are under 1e-20 a site name no solid, unless the face also holds islands of them, or bare carbon chains.", "crowding": "A fragment's binding weakens as in DFT's layers of it, or of one with the same two or more atoms other than H, and steeply beyond the densest, which a small cell can make too sharp for a large ligand. Any other, and NH3, is raised by the layer's spreading pressure times its van der Waals footprint, and if it's volatile by at most its binding. Any attraction in DFT's layers is left out, unless single atoms gather into islands. A gas with a calculated vapour pressure counts as volatile above 1e-4 Pa, a sharp switch that can itself start or stop the growth. Only this cycle's own layers lend their curves, so another cycle on this face may crowd the same fragment differently. A molecule that may lie on top of the layer takes almost no room, so one that evaporates slowly can pile up past a layer. A metal complex's saddle is raised as its reactants are, and any other by the mean of its two sides. There are no hydrogen bonds between unlike species, so NH3 and H2O are hindered too much. In 5678 of our rev-vdW-DF2 calculations of a fragment or a saddle in a layer of another, made after this rule was chosen, the mean rise was 0.52 eV, and 0.80 eV by this rule, whose mean error was 0.50 eV (77% of the rises' mean size). 40% of those layers were of O, CO, Cl or F, and 75% on pure metals. A full layer can jam, since a step's products need their whole size in it, which can give a false lack of growth. Growth can be very sensitive to those sizes: making one residue 7% smaller cut one cycle's a hundredfold, and giving fragments that differ only in H their own sizes, in place of one, moved some onsets by over 200 K, in several functionals alike. The model also assumes that H crowds only H, that bare metal atoms crowd only each other, that a co-reactant's own O, N, halogen, Si, B, Al or Zn species crowd only each other (but for O beside a halide or oxide precursor), and that all the rest crowd each other. In DFT's layers those groups do crowd each other. The assumption stands in for a real layer's defects and for reactions on top of it, so the groups' amounts can add up to more than a real face holds. One further run has a single group. Where a layer was calculated in two cells, and its lone fragment binds more strongly in the wider one than in the narrower, that gain is left out, as is any smaller repulsion."}, "checks_against_measurements": ["This model missed our pass mark against published processes (70% of each outcome right, and temperatures within 50 K, better than guessing their median and 75% in order). So did an earlier version, whose cases guided its changes. It ran at its own doses, on flat faces, and is fitted to no case, but wasn't built blind to any. Growth counted, self-limited or not, at any temperature that the paper tried, unless one foreign solid stayed favoured. The figures are rev-vdW-DF2's. Its new cases are too few for a pass. Of 6 processes that grew the metal, it grew it in 3, but all of those are just old cases with one more dose. In 6 that grew an oxide or a nitride, it grew no metal, but nothing else either. For 7 precursors, its temperatures of decomposition were a mean 219 K from the published ones (42% of the absolute temperature; +162 K with its sign), or 120 K (23%; +40 K) if their carbon can become graphite, against 85 K for guessing their median. Many of the published ones are only upper bounds, and one is disputed. On the old cases, which are no test of the changes, it grew the metal in 19 of the 24 that did (RPBE in 4, and rev-vdW-DF2 in 2 if every adsorbate crowds every other), and wrongly in 3 of the 11 that didn't. It was off by 78 K (16%; +58 K) in 18 lowest reported temperatures of growth, against 47 K for guessing, and by 267 K (50%; +255 K) in 8 of decomposition, or 126 K (24%; +37 K) with graphite, against 86 K. Temperatures outside 50 to 650 °C count as those ends, and without graphite 9 of the 15 precursors didn't decompose below 650 °C. Most of the processes that grew the metal burn the ligands of Ru, Rh or Ir, and none confirms the model's growth from a chloride, or of a silicide or an aluminide.", "The model also missed our pass mark on published processes for Co, Cu, Ni, Pt, W and four nitrides, with no silicide or aluminide among them. They were listed beforehand, but the model was then changed after runs on closely related cycles, and a few weren't calculated. In rev-vdW-DF2 it grew the metal in 13 of 15 that did (7 if every adsorbate crowds every other, and 4 in RPBE), though two of those were only a Cu precursor's own decomposition. The count stayed at 13 until more of nitrogen's steps were added, which made it 14, but that came after these results had been seen, so the gain is no test. It grew the metal in just 2 of 12 more that had been set aside as poorer tests. It grew a conducting nitride in 2 of 10 that did, and only from 450 °C. Of 28 that gave an oxide, another nitride or nothing, it wrongly grew the conductor in 11 (4 with that crowding), and nothing in 14. With O₂ or O₃ as the only co-reactant, all 12 processes of Co, Cu, Ni and W really gave oxides, but it gave the metal in 7. It was off by a mean 122 K (23% of the absolute temperature; +89 K with its sign) in 11 lowest reported temperatures of growth, most of all on the nitrides, against 79 K for guessing their median. In 11 temperatures of decomposition, many only bounds and none on Cu or Ni, it was off by 264 K (51%; +264 K), or 135 K (26%; +84 K) with graphite, against 66 K. Those figures count as 650 °C the 2 that didn't grow below that, and the 7 that didn't decompose (1 with graphite).", "Against the tabulated enthalpies of 26 whole reactions of 12 precursors (halides, carbonyls and RuO₄), for each molecule of precursor, the mean absolute error was 1.57 eV (47% of the mean size) in rev-vdW-DF2, 1.59 (47%) in r²SCAN+rVV10, 1.94 (57%) in optB88-vdW and 1.76 (52%) in RPBE. Every one was too far uphill in every method, so the methods' spread doesn't show this error. VASP repeated three of them in all but RPBE, and was a further 0.05 to 0.36 eV uphill (2% to 13% of the error). In rev-vdW-DF2, 93 differences between them of over 0.3 eV (5.1 on average) were 15% off, and 95% had the right sign. So rev-vdW-DF2 missed our pass mark (0.5 eV and 15%). For 3 that burn two precursors' ligands, the mean absolute error was 5.53 eV (8.9% of the mean size) in rev-vdW-DF2, 4.46 (7.1%) in r²SCAN+rVV10, 5.67 (9.1%) in optB88-vdW and 4.88 (7.8%) in RPBE. So rev-vdW-DF2 missed our pass mark (the same).", "Against 15 barriers of small molecules on Ru, Rh, Ir and NiAl, derived from measurements (three are those of functionals that match molecular beams, one of them RPBE), the mean absolute error was 0.41 eV (46% of the mean size) in rev-vdW-DF2, 0.50 (55%) in r²SCAN+rVV10, 0.35 (39%) in optB88-vdW and 0.16 (18%) in RPBE. On average rev-vdW-DF2 put the 7 from the gas 0.56 eV (77%) too low, the 5 splittings on the surface 0.29 eV (31%) too low and the 3 recombinations 0.28 eV (22%) too high. In rev-vdW-DF2, 29 differences between them of over 0.2 eV (0.87 on average) were 58% off, and 86% had the right sign. So rev-vdW-DF2 missed our pass mark (0.2 eV and 25%, with differences under 50% off and 85% right in sign). RPBE met it. Trends between faces are barely tested. No measured case had a halogen, a precursor or a large ligand, or was on Mo or a silicide.", "Against 9 binding energies of H, O and small molecules on Ru, Rh and Ir, derived from measurements, the mean absolute error was 0.33 eV (29% of the mean size) in rev-vdW-DF2, 0.49 (43%) in r²SCAN+rVV10, 0.33 (29%) in optB88-vdW and 0.29 (25%) in RPBE. In rev-vdW-DF2, all of them were too strong. RPBE's error is mostly that of NH₃ and two alkanes, which it binds too weakly or not at all. In rev-vdW-DF2, 7 differences between them of over 0.2 eV (0.61 on average) were 25% off, and 100% had the right sign. So rev-vdW-DF2 missed our pass mark (0.2 eV and 25%, with differences under 50% off and 85% right in sign). Trends between faces are barely tested. No measured case had a halogen, a precursor or a large ligand, or was on Mo or a compound."], "this_network": {"fragments": 80, "steps": {"with a saddle": 119, "with no saddle on their lowest proposed path": 1, "with an estimated top": 4, "dropped, since a fragment of theirs falls apart by itself": 1}, "layers": 18}, "how_steps_are_given": "Each functional's list is the reaction energy and the barrier (electronic, in eV), and log10 of the rate constant per second at 200, 300 and 400 °C. All are for the bare face, and count from reactants that lie apart, so crowding changes them. A rate is the constant times each reactant's coverage, and a landing's is for one site at its dose's pressure. The bonds and the prefactor are rev-vdW-DF2's, and the prefactor goes with the electronic barrier at 300 °C. The lists of fastest steps rank only scissions, chosen transfers and desorption, and not additions or most other reverse steps, which may be faster.", "cycle": {"simulation": "rev-vdW-DF2's at 400 °C", "outcome": "no growth of Mo, with solid MoC favoured", "route": "A closed route for one unit of film, which doesn't run at any useful rate. It's pieced together from the commonest steps in any of that simulation's cycles, with a preference for taking up a co-reactant and for ordinary by-products.", "net": {"reaction": "MoCp(CO)2(NO)(g) + 1/9 NH3(g) → Mo(s) + 5/6 CpH(g) + 17/6 CO(g) + 5/9 N2(g) + 1/6 H2O(g)", "electronic energy, and free energy at 200, 300 and 400 °C with each gas at 1 bar, in eV": {"rev-vdW-DF2": [1.96, -0.59, -1.07, -1.55], "r²SCAN+rVV10": [2.0, -0.54, -1.03, -1.5], "optB88-vdW": [1.87, -0.67, -1.15, -1.63], "RPBE": [1.52, -1.02, -1.51, -1.98]}, "agreement": "The functionals agree on the sign at 300 °C, where they differ by up to 0.48 eV, or 40% of its mean size.", "by_other_methods": {"about": "Enthalpy at 298 K, partly from measurement. The gases and the solid's free atoms are in each method, in Gaussians, with rev-vdW-DF2's vibrations. The atoms condense by their elements' measured enthalpies of sublimation (CRC Handbook, 2000), and a compound forms from its elements in rev-vdW-DF2. It has no spin–orbit coupling, whose lowering of a heavy atom would put deposition further downhill. No rate or simulation uses it. Against the tabulated enthalpies of 12 reductions of gaseous halides and oxides by H₂, the mean absolute error was 0.46 eV (20% of the mean size) in ωB97M-V, 0.55 (23%) in ωB97M(2) and 0.35 (15%) in CCSD(T). So ωB97M-V missed our pass mark (0.5 eV and 15%). On the 26 reactions by which the slabs' methods were checked, the mean absolute error was 0.72 eV (21% of the mean size) in ωB97M-V, 0.85 (25%) in ωB97M(2) and 0.32 (9.4%) in CCSD(T). On the 3 that burn ligands, the mean absolute error was 1.68 eV (2.7% of the mean size) in ωB97M-V, 1.68 (2.7%) in ωB97M(2) and 0.32 (2.1%) in CCSD(T) (on the 1 that gave a value). No scored case had Rh or Ir.", "enthalpy_at_25_°C_eV": {"CCSD(T)": -0.29, "ωB97M-V": -0.92, "ωB97M(2)": 0.19}}}, "doses": [{"dose": "MoCp(CO)2(NO)", "sum": "MoCp(CO)2(NO)(g) → Mo(s) + 5/6 CpH(g) + 17/6 CO(g) + N* + 1/6 O*", "steps": [{"step": "MoCp(CO)2(NO)(g) → MoCp(CO)2(NO)*", "rev-vdW-DF2": [-5.49, 0.0, 3.7, 3.7, 3.6], "r²SCAN+rVV10": [-6.23, 0.0, 3.7, 3.7, 3.6], "optB88-vdW": [-5.32, 0.0, 3.7, 3.7, 3.6], "RPBE": [-2.65, 0.0, 3.7, 3.7, 3.6]}, {"step": "MoCp(CO)2(NO)* → MoCp(CO)(NO)* + CO*", "rev-vdW-DF2": [-0.3, 0.13, 11.9, 12.2, 12.3], "r²SCAN+rVV10": [-0.21, 0.14, 11.8, 12.0, 12.2], "optB88-vdW": [-0.26, 0.12, 12.0, 12.3, 12.4], "RPBE": [-0.59, 0.08, 12.5, 12.6, 12.7], "bonds_at_the_saddle": "Mo–C 2.63 Å", "log10_prefactor": 13.3}, {"step": "MoCp(CO)(NO)* → MoCp(NO)* + CO*", "note": "In DFT further bonds parted beyond its top.", "rev-vdW-DF2": [0.17, 0.17, 12.2, 12.2, 12.3], "r²SCAN+rVV10": [0.11, 0.11, 12.9, 12.8, 12.7], "optB88-vdW": [0.23, 0.26, 10.8, 11.1, 11.3], "RPBE": [0.29, 0.55, 7.7, 8.5, 9.1], "bonds_at_the_saddle": "Mo–C 2.60 Å", "log10_prefactor": 13.7}, {"step": "MoCp(NO)* → Mo(Cp)* + NO*", "note": "Its top isn't a converged saddle, but is held where a learned potential's was.", "rev-vdW-DF2": [-0.72, 0.23, 10.3, 10.6, 10.8], "r²SCAN+rVV10": [-0.69, 0.35, 9.0, 9.6, 9.9], "optB88-vdW": [-0.7, 0.33, 9.3, 9.8, 10.1], "RPBE": [-0.93, 0.37, 8.9, 9.4, 9.8], "log10_prefactor": 12.6}, {"step": "Mo(Cp)* → Mo* + (Cp)*", "times": "5/6", "note": "Its top is the highest of several saddles.", "rev-vdW-DF2": [0.5, 1.16, 1.1, 3.0, 4.4], "r²SCAN+rVV10": [0.59, 1.23, 0.3, 2.4, 3.9], "optB88-vdW": [0.47, 1.19, 0.7, 2.7, 4.2], "RPBE": [0.7, 1.56, -3.2, -0.5, 1.4], "bonds_at_the_saddle": "Mo–C 3.16 Å", "log10_prefactor": 13.2}, {"step": "Mo(Cp)* → Mo(cyclo[CCHCHCHCH])* + H*", "times": "1/6", "rev-vdW-DF2": [0.25, 1.21, 1.3, 3.3, 4.7], "r²SCAN+rVV10": [0.19, 1.29, 0.4, 2.6, 4.1], "optB88-vdW": [0.32, 1.26, 0.8, 2.8, 4.3], "RPBE": [0.67, 1.32, 0.1, 2.3, 3.9], "bonds_at_the_saddle": "C–H 1.67 Å", "log10_prefactor": 14.0}, {"step": "Mo(cyclo[CCHCHCHCH])* → Mo* + cyclo[CCHCHCHCH]*", "times": "1/6", "rev-vdW-DF2": [0.21, 0.76, 4.9, 6.3, 7.2], "r²SCAN+rVV10": [0.27, 0.83, 4.1, 5.6, 6.7], "optB88-vdW": [0.18, 0.75, 5.0, 6.3, 7.3], "RPBE": [0.13, 0.78, 4.6, 6.0, 7.0], "bonds_at_the_saddle": "Mo–C 2.76 Å", "log10_prefactor": 12.9}, {"step": "cyclo[CCHCHCHCH]* → cyclo[CCCHCHCH]* + H*", "times": "1/6", "rev-vdW-DF2": [-0.74, 0.36, 10.8, 11.1, 11.4], "r²SCAN+rVV10": [-0.84, 0.35, 10.9, 11.2, 11.5], "optB88-vdW": [-0.61, 0.53, 8.9, 9.6, 10.1], "RPBE": [-0.52, 0.62, 8.0, 8.9, 9.5], "bonds_at_the_saddle": "C–H 1.45 Å", "log10_prefactor": 14.3}, {"step": "cyclo[CCCHCHCH]* → CHCHCHCC*", "times": "1/6", "rev-vdW-DF2": [-0.28, 0.9, 4.4, 6.0, 7.1], "r²SCAN+rVV10": [-0.32, 0.9, 4.4, 6.0, 7.1], "optB88-vdW": [-0.26, 0.94, 3.9, 5.6, 6.8], "RPBE": [-0.19, 0.99, 3.4, 5.2, 6.4], "bonds_at_the_saddle": "C–C 1.89 Å", "log10_prefactor": 13.9}, {"step": "CHCHCHCC* → CCHCHCC* + H*", "times": "1/6", "rev-vdW-DF2": [-0.03, 0.69, 7.7, 8.7, 9.4], "r²SCAN+rVV10": [-0.03, 0.73, 7.2, 8.3, 9.1], "optB88-vdW": [0.03, 0.77, 6.8, 8.0, 8.8], "RPBE": [0.04, 0.73, 7.3, 8.3, 9.1], "bonds_at_the_saddle": "C–H 1.63 Å", "log10_prefactor": 14.8}, {"step": "CCHCHCC* → CHCC* + CHC*", "times": "1/6", "rev-vdW-DF2": [-0.33, 1.19, 2.0, 4.1, 5.5], "r²SCAN+rVV10": [-0.54, 1.13, 2.6, 4.6, 6.0], "optB88-vdW": [-0.25, 1.29, 0.9, 3.1, 4.7], "RPBE": [-0.26, 1.32, 0.6, 2.9, 4.5], "bonds_at_the_saddle": "C–C 1.85 Å", "log10_prefactor": 14.5}, {"step": "CHCC* → CCC* + H*", "times": "1/6", "rev-vdW-DF2": [0.58, 1.24, 0.6, 2.7, 4.2], "r²SCAN+rVV10": [0.55, 1.25, 0.6, 2.7, 4.2], "optB88-vdW": [0.56, 1.3, -0.1, 2.2, 3.7], "RPBE": [0.61, 1.38, -0.8, 1.5, 3.2], "bonds_at_the_saddle": "C–H 1.56 Å", "log10_prefactor": 13.6}, {"step": "CCC* → C2* + C*", "times": "1/6", "rev-vdW-DF2": [-1.1, 0.71, 5.5, 6.8, 7.7], "r²SCAN+rVV10": [-1.14, 0.76, 5.0, 6.4, 7.4], "optB88-vdW": [-1.02, 0.68, 5.9, 7.1, 8.0], "RPBE": [-1.04, 0.64, 6.3, 7.4, 8.2], "bonds_at_the_saddle": "C–C 1.97 Å", "log10_prefactor": 13.1}, {"step": "CHC* → C2* + H*", "times": "1/6", "rev-vdW-DF2": [-0.3, 0.45, 9.4, 10.1, 10.6], "r²SCAN+rVV10": [-0.37, 0.44, 9.4, 10.1, 10.6], "optB88-vdW": [-0.32, 0.48, 9.1, 9.8, 10.3], "RPBE": [-0.32, 0.45, 9.3, 10.0, 10.5], "bonds_at_the_saddle": "C–H 1.50 Å", "log10_prefactor": 14.0}, {"step": "(Cp)* + H* → CpH*", "times": "5/6", "rev-vdW-DF2": [0.65, 1.07, 1.7, 3.5, 4.8], "r²SCAN+rVV10": [0.7, 1.15, 0.9, 2.8, 4.2], "optB88-vdW": [0.69, 1.2, 0.4, 2.4, 3.8], "RPBE": [0.8, 1.33, -1.1, 1.2, 2.8], "bonds_at_the_saddle": "C–H 1.50 Å", "log10_prefactor": 12.9}, {"step": "CpH* → CpH(g)", "times": "5/6", "rev-vdW-DF2": [2.31, 2.31, -6.6, -2.4, 0.6], "r²SCAN+rVV10": [2.59, 2.59, -9.6, -4.8, -1.5], "optB88-vdW": [2.22, 2.22, -5.7, -1.6, 1.2], "RPBE": [1.0, 1.0, 7.3, 9.1, 10.4], "log10_prefactor": 17.9}, {"step": "C2* → 2 C*", "times": "1/3", "rev-vdW-DF2": [0.78, 2.05, -8.8, -5.0, -2.3], "r²SCAN+rVV10": [0.82, 2.1, -9.3, -5.4, -2.7], "optB88-vdW": [0.76, 1.94, -7.6, -4.0, -1.5], "RPBE": [0.76, 1.92, -7.4, -3.8, -1.3], "bonds_at_the_saddle": "C–C 3.21 Å", "log10_prefactor": 13.1}, {"step": "NO* → N* + O*", "rev-vdW-DF2": [-2.73, 0.11, 12.0, 12.2, 12.3], "r²SCAN+rVV10": [-2.89, 0.16, 11.5, 11.7, 11.9], "optB88-vdW": [-2.76, 0.09, 12.2, 12.4, 12.5], "RPBE": [-2.48, 0.09, 12.1, 12.3, 12.4], "bonds_at_the_saddle": "N–O 1.64 Å", "log10_prefactor": 13.1}, {"step": "C* + O* → CO*", "times": "5/6", "rev-vdW-DF2": [0.9, 1.55, -2.9, -0.1, 1.9], "r²SCAN+rVV10": [0.99, 1.65, -4.0, -1.0, 1.2], "optB88-vdW": [0.9, 1.55, -3.0, -0.1, 1.9], "RPBE": [0.62, 1.44, -1.8, 0.8, 2.7], "bonds_at_the_saddle": "C–O 1.76 Å", "log10_prefactor": 13.5}, {"step": "CO* → CO(g)", "times": "17/6", "rev-vdW-DF2": [2.03, 2.03, -5.0, -1.3, 1.3], "r²SCAN+rVV10": [2.18, 2.18, -6.6, -2.6, 0.1], "optB88-vdW": [1.92, 1.92, -3.8, -0.3, 2.1], "RPBE": [1.42, 1.42, 1.5, 4.0, 5.8], "log10_prefactor": 16.6}, {"step": "Mo* → Mo(s)", "reaction_energy_eV": {"rev-vdW-DF2": -0.21, "r²SCAN+rVV10": -0.24, "optB88-vdW": -0.19, "RPBE": -0.17}}]}, {"dose": "NH3", "sum": "1/9 NH3(g) + N* + 1/6 O* → 5/9 N2(g) + 1/6 H2O(g)", "steps": [{"step": "NH3(g) → NH3*", "times": "1/9", "rev-vdW-DF2": [-1.09, 0.0, 5.3, 5.2, 5.2], "r²SCAN+rVV10": [-1.2, 0.0, 5.3, 5.2, 5.2], "optB88-vdW": [-1.09, 0.0, 5.3, 5.2, 5.2], "RPBE": [-0.68, 0.0, 5.3, 5.2, 5.2]}, {"step": "NH3* + O* → NH2* + OH*", "times": "1/9", "rev-vdW-DF2": [-0.07, 0.3, 10.2, 10.5, 10.7], "r²SCAN+rVV10": [-0.16, 0.3, 10.2, 10.5, 10.7], "optB88-vdW": [-0.1, 0.27, 10.5, 10.8, 10.9], "RPBE": [-0.15, 0.17, 11.6, 11.6, 11.7], "bonds_at_the_saddle": "N–H 1.42 Å, H–O 1.13 Å", "log10_prefactor": 13.1}, {"step": "NH2* + O* → NH* + OH*", "times": "1/9", "rev-vdW-DF2": [0.34, 0.78, 5.8, 7.0, 7.8], "r²SCAN+rVV10": [0.36, 0.83, 5.3, 6.6, 7.5], "optB88-vdW": [0.38, 0.8, 5.5, 6.8, 7.6], "RPBE": [0.37, 0.75, 6.1, 7.2, 8.1], "bonds_at_the_saddle": "N–H 1.37 Å, H–O 1.22 Å", "log10_prefactor": 13.8}, {"step": "NH* + O* → OH* + N*", "times": "1/9", "rev-vdW-DF2": [0.25, 0.59, 7.8, 8.8, 9.4], "r²SCAN+rVV10": [0.23, 0.61, 7.6, 8.5, 9.2], "optB88-vdW": [0.23, 0.6, 7.7, 8.6, 9.3], "RPBE": [0.0, 0.45, 9.4, 10.0, 10.4], "bonds_at_the_saddle": "N–H 1.28 Å, H–O 1.29 Å", "log10_prefactor": 13.9}, {"step": "2 OH* → H2O* + O*", "times": "1/6", "rev-vdW-DF2": [0.44, 0.44, 8.8, 9.7, 10.4], "r²SCAN+rVV10": [0.56, 0.56, 7.6, 8.7, 9.5], "optB88-vdW": [0.51, 0.51, 8.1, 9.1, 9.9], "RPBE": [0.54, 0.54, 7.8, 8.9, 9.7], "bonds_at_the_saddle": "O–H 1.13 Å, H–O 1.32 Å", "log10_prefactor": 13.6}, {"step": "H2O* → H2O(g)", "times": "1/6", "rev-vdW-DF2": [0.77, 0.77, 7.4, 8.6, 9.5], "r²SCAN+rVV10": [0.89, 0.89, 6.1, 7.6, 8.6], "optB88-vdW": [0.77, 0.77, 7.4, 8.7, 9.5], "RPBE": [0.41, 0.41, 11.2, 11.8, 12.2], "log10_prefactor": 15.4}, {"step": "2 N* → N2*", "times": "5/9", "rev-vdW-DF2": [1.75, 1.91, -6.9, -3.4, -0.9], "r²SCAN+rVV10": [1.78, 1.98, -7.8, -4.1, -1.5], "optB88-vdW": [1.78, 1.94, -7.2, -3.7, -1.1], "RPBE": [1.71, 1.89, -6.8, -3.3, -0.8], "bonds_at_the_saddle": "N–N 1.68 Å", "log10_prefactor": 13.3}, {"step": "N2* → N2(g)", "times": "5/9", "rev-vdW-DF2": [1.41, 1.41, 1.6, 4.1, 5.9], "r²SCAN+rVV10": [1.54, 1.54, 0.1, 2.9, 4.9], "optB88-vdW": [1.26, 1.26, 3.2, 5.4, 7.0], "RPBE": [0.43, 0.43, 12.0, 12.7, 13.1], "log10_prefactor": 16.5}]}]}, "competing_reactions": {"fastest_steps_of_each_reactant_and_ligand": {"MoCp(CO)2(NO)*": [{"step": "MoCp(CO)2(NO)* → MoCp(CO)2* + NO*", "rev-vdW-DF2": [-0.22, 0.07, 12.1, 12.3, 12.3], "r²SCAN+rVV10": [-0.18, 0.16, 11.2, 11.5, 11.7], "optB88-vdW": [-0.05, 0.06, 12.3, 12.4, 12.4], "RPBE": [-0.01, 0.0, 13.0, 13.0, 13.0], "bonds_at_the_saddle": "Mo–N 2.66 Å", "log10_prefactor": 12.9}, {"step": "MoCp(CO)2(NO)* → MoCp(CO)(NO)* + CO*", "values": "as above"}, {"step": "MoCp(CO)2(NO)* → Mo(CO)2(NO)* + (Cp)*", "rev-vdW-DF2": [-0.18, 0.75, 6.4, 7.7, 8.6], "r²SCAN+rVV10": [-0.22, 0.84, 5.5, 6.9, 8.0], "optB88-vdW": [-0.19, 0.71, 6.8, 8.0, 8.9], "RPBE": [-0.38, 0.65, 7.5, 8.6, 9.4], "bonds_at_the_saddle": "Mo–C 3.21 Å", "log10_prefactor": 14.3}, {"step": "MoCp(CO)2(NO)* → MoCp(CO)2(NO)(g)", "rev-vdW-DF2": [5.49, 5.49, -38.6, -28.3, -21.1], "r²SCAN+rVV10": [6.23, 6.23, -46.5, -34.8, -26.7], "optB88-vdW": [5.32, 5.32, -36.8, -26.8, -19.8], "RPBE": [2.65, 2.65, -8.4, -3.4, 0.1], "log10_prefactor": 19.9}], "NH3*": [{"step": "NH3* + O* → NH2* + OH*", "values": "as above"}, {"step": "NH3* + N* → NH2* + NH*", "rev-vdW-DF2": [-0.32, 0.49, 8.3, 8.9, 9.4], "r²SCAN+rVV10": [-0.39, 0.53, 7.9, 8.6, 9.1], "optB88-vdW": [-0.33, 0.5, 8.2, 8.8, 9.3], "RPBE": [-0.14, 0.64, 6.7, 7.6, 8.2], "bonds_at_the_saddle": "N–H 1.21 Å, N–H 1.47 Å", "log10_prefactor": 13.2}, {"step": "NH3* + NH* → 2 NH2*", "rev-vdW-DF2": [-0.41, 0.51, 8.0, 8.7, 9.2], "r²SCAN+rVV10": [-0.53, 0.51, 8.0, 8.7, 9.2], "optB88-vdW": [-0.48, 0.45, 8.6, 9.2, 9.6], "RPBE": [-0.51, 0.36, 9.6, 10.0, 10.3], "bonds_at_the_saddle": "N–H 1.33 Å, N–H 1.28 Å", "log10_prefactor": 13.2}, {"step": "NH3* → NH2* + H*", "rev-vdW-DF2": [-0.69, 0.8, 5.3, 6.5, 7.3], "r²SCAN+rVV10": [-0.8, 0.83, 4.9, 6.2, 7.1], "optB88-vdW": [-0.7, 0.84, 4.9, 6.2, 7.0], "RPBE": [-0.55, 0.96, 3.6, 5.0, 6.1], "bonds_at_the_saddle": "N–H 1.39 Å", "log10_prefactor": 13.5}, {"step": "NH3* → NH3(g)", "rev-vdW-DF2": [1.09, 1.09, 4.3, 6.1, 7.3], "r²SCAN+rVV10": [1.2, 1.2, 3.1, 5.1, 6.5], "optB88-vdW": [1.09, 1.09, 4.3, 6.1, 7.3], "RPBE": [0.68, 0.68, 8.6, 9.7, 10.4], "log10_prefactor": 15.7}], "(Cp)*": [{"step": "(Cp)* → cyclo[CCHCHCHCH]* + H*", "rev-vdW-DF2": [-0.03, 0.94, 4.0, 5.5, 6.6], "r²SCAN+rVV10": [-0.14, 0.99, 3.5, 5.1, 6.2], "optB88-vdW": [0.03, 1.03, 3.1, 4.8, 5.9], "RPBE": [0.1, 1.05, 2.9, 4.6, 5.8], "bonds_at_the_saddle": "C–H 1.58 Å", "log10_prefactor": 13.8}], "CO*": [{"step": "CO* → C* + O*", "rev-vdW-DF2": [-0.9, 0.64, 6.4, 7.5, 8.3], "r²SCAN+rVV10": [-0.99, 0.66, 6.3, 7.4, 8.2], "optB88-vdW": [-0.9, 0.64, 6.4, 7.5, 8.3], "RPBE": [-0.62, 0.81, 4.6, 6.0, 7.0], "bonds_at_the_saddle": "C–O 1.76 Å", "log10_prefactor": 13.2}, {"step": "CO* → CO(g)", "values": "as above"}], "NO*": [{"step": "NO* → N* + O*", "values": "as above"}, {"step": "NO* → NO(g)", "rev-vdW-DF2": [3.55, 3.55, -20.4, -13.9, -9.4], "r²SCAN+rVV10": [3.61, 3.61, -21.1, -14.5, -9.9], "optB88-vdW": [3.48, 3.48, -19.7, -13.3, -8.9], "RPBE": [2.7, 2.7, -11.4, -6.4, -3.0], "log10_prefactor": 17.3}]}, "the_precursor_alone": {"about": "One dose and purge of the precursor on the clean face at 400 °C, in rev-vdW-DF2's simulation.", "gases_given_off_less_taken_up_per_nm2": {"CO(g)": 5.7, "H2(g)": 5.6, "MoCp(CO)2(NO)(g)": -2.4, "N2(g)": 0.95, "HCN(g)": 0.46, "CpH(g)": 0.023}, "left_on_each_nm2": {"C2*": 5.2, "O*": 1.4, "Mo*": 0.97}, "one_of_its_routes": "MoCp(CO)2(NO)(g) → Mo(s) + 3 CO(g) + 5/2 H2(g) + 1/2 N2(g) + 2 C2*", "steps": [{"step": "MoCp(CO)2(NO)(g) → MoCp(CO)2(NO)*", "values": "as above"}, {"step": "MoCp(CO)2(NO)* → MoCp(CO)(NO)* + CO*", "values": "as above"}, {"step": "MoCp(CO)(NO)* → MoCp(NO)* + CO*", "values": "as above"}, {"step": "MoCp(NO)* → Mo(Cp)* + NO*", "values": "as above"}, {"step": "Mo(Cp)* → Mo(cyclo[CCHCHCHCH])* + H*", "values": "as above"}, {"step": "Mo(cyclo[CCHCHCHCH])* → Mo* + cyclo[CCHCHCHCH]*", "values": "as above"}, {"step": "cyclo[CCHCHCHCH]* → cyclo[CCCHCHCH]* + H*", "values": "as above"}, {"step": "cyclo[CCCHCHCH]* → CHCHCHCC*", "values": "as above"}, {"step": "CHCHCHCC* → CCHCHCC* + H*", "values": "as above"}, {"step": "CCHCHCC* → CHCC* + CHC*", "values": "as above"}, {"step": "CHCC* → CCC* + H*", "values": "as above"}, {"step": "CCC* → C2* + C*", "values": "as above"}, {"step": "CHC* → C2* + H*", "values": "as above"}, {"step": "NO* → N* + O*", "values": "as above"}, {"step": "C* + O* → CO*", "values": "as above"}, {"step": "CO* → CO(g)", "times": "3", "values": "as above"}, {"step": "2 H* → H2*", "times": "5/2", "rev-vdW-DF2": [0.9, 1.0, 2.9, 4.7, 6.0], "r²SCAN+rVV10": [1.05, 1.12, 1.6, 3.7, 5.1], "optB88-vdW": [0.91, 1.03, 2.6, 4.5, 5.8], "RPBE": [0.9, 1.0, 2.9, 4.7, 6.0], "bonds_at_the_saddle": "H–H 1.21 Å", "log10_prefactor": 13.5}, {"step": "H2* → H2(g)", "times": "5/2", "rev-vdW-DF2": [0.22, 0.22, 12.4, 12.7, 12.9], "r²SCAN+rVV10": [0.3, 0.3, 11.6, 12.0, 12.3], "optB88-vdW": [0.19, 0.19, 12.8, 13.0, 13.1], "RPBE": [0.03, 0.03, 13.0, 13.1, 13.1], "log10_prefactor": 14.7}, {"step": "2 N* → N2*", "times": "1/2", "values": "as above"}, {"step": "N2* → N2(g)", "times": "1/2", "values": "as above"}, {"step": "Mo* → Mo(s)", "values": "as above"}]}, "by_thermodynamics": {"about": "Each reactant's most favourable overall reaction by itself or with the film, whatever its rate, among the calculated solids and this network's gases, by rev-vdW-DF2's free energy at 300 °C.", "MoCp(CO)2(NO)": {"reaction": "33/2 Mo(s) + MoCp(CO)2(NO)(g) → 7 Mo2C(s) + Mo2N(s) + 3/2 MoO2(s) + 5/2 H2(g)", "electronic energy, and free energy at 200, 300 and 400 °C with each gas at 1 bar, in eV": {"rev-vdW-DF2": [-10.91, -11.78, -11.79, -11.84], "r²SCAN+rVV10": [-10.81, -11.68, -11.7, -11.74], "optB88-vdW": [-10.86, -11.73, -11.75, -11.79], "RPBE": [-6.62, -7.49, -7.5, -7.54]}, "agreement": "The functionals agree on the sign at 300 °C, where they differ by up to 4.29 eV, or 40% of its mean size."}, "NH3": {"reaction": "2 Mo(s) + NH3(g) → Mo2N(s) + 3/2 H2(g)", "electronic energy, and free energy at 200, 300 and 400 °C with each gas at 1 bar, in eV": {"rev-vdW-DF2": [-0.29, -0.78, -0.82, -0.86], "r²SCAN+rVV10": [-0.12, -0.61, -0.64, -0.69], "optB88-vdW": [-0.35, -0.84, -0.88, -0.92], "RPBE": [0.37, -0.12, -0.16, -0.2]}, "agreement": "The functionals agree on the sign at 300 °C, where they differ by up to 0.72 eV, or 115% of its mean size."}}, "decomposition_in_the_gas": {"method": "Single points in Gaussian bases in our DFT code, on PBE0-D3(BJ) structures, for the single steps that a search with the learned potential OrbMol-v2 found likeliest. Saddles have transition-state theory's rates, and bonds that break without one a ceiling, from rejoining at every collision. The rates are for 10 Pa of the vapour in 100 Pa of N2, and are forward ones alone, so less is lost where the products rejoin. Surfaces, chains and routes of several steps aren't counted, and can be far faster. Against 5 measured rates of silanes' and aluminium alkyls' eliminations at high pressure, the rates were off by a mean factor of 18.1 in ωB97M-V, 19.8 in PBE0-D3(BJ) and 86.0 in r²SCAN-D4. As free-energy barriers, in ωB97M-V, 8 differences between them of over 0.2 eV (0.68 on average) were 29% off, and 100% had the right sign. So ωB97M-V missed our pass mark (tenfold, with differences under 50% off and 85% right in sign). No transition metal's rate was checked, nor the slowing at low pressure. These rates aren't in the simulation.", "MoCp(CO)2(NO)": {"fastest_at_400_°C": "MoCp(CO)2(NO) → MoCp(CO)(NO) + CO", "log10 of a ceiling on the calculated channels' forward rate per second at 200, 300 and 400 °C": {"ωB97M-V": [-3.8, 0.0, 2.7], "PBE0-D3(BJ)": [-7.1, -2.7, 0.4], "r²SCAN-D4": [-8.1, -3.5, -0.3], "ωB97M(2)": [-5.1, -1.0, 1.8], "CCSD(T)": [-4.5, -0.5, 2.2]}}, "NH3": {"fastest_at_400_°C": "NH3 → NH2 + H", "log10 of a ceiling on the calculated channels' forward rate per second at 200, 300 and 400 °C": {"ωB97M-V": [-38.2, -29.6, -23.6], "PBE0-D3(BJ)": [-36.8, -28.6, -22.7], "r²SCAN-D4": [-36.3, -28.1, -22.3], "ωB97M(2)": [-38.4, -29.8, -23.8], "CCSD(T)": [-37.9, -29.4, -23.5]}}}}, "simulated_growth": {"about": "Simulated every 25 °C. Growth is the metal's atoms a nm² in the last cycle, and counts from 0.15. It's unlimited, as in chemical vapour deposition, if it's over 30 or if a dose of the precursor by itself still deposits over a quarter as much after 200 to 1,900 s of it, on the shared steps, which lack any traps or routes that this cycle's add. That deposit may then still be changing, by tenfold or more. What one reactant deposits otherwise is named at about that share, and etching is a net loss of the metal. Such rates assume an endless supply of gas. Self-limited growth needn't be saturated, since the cycle may clear the residues that stop a reactant by itself. A window is where growth is self-limited, the metal's share of the deposit is within 9 at.% of the film's, the precursor doesn't go on depositing with its residues, and no foreign solid is named. One is named only if it's favoured at the end of every dose (in unlimited growth, of the precursor's), among the elements and the incomplete set of compounds, nearly all binary, that were calculated. The face also has to hold over one atom a nm² of each of its foreign elements, even if only in whole ligands, so a solid may be favoured within a window too. Of several, the one that gains most for each of its atoms is named, though another may be more stable. All four functionals put every checked deposition from a halide, a carbonyl or RuO4 too far uphill, by about half of its enthalpy's mean size, so a lack of growth, or etching, may be false even where they agree.", "doubt": "As the precursor lands, a ligand already lets go of much of its hold on the metal, so its binding includes that, and its first barriers aren't those of the whole molecule. Whether a search finds such a form is partly chance, and can make similar precursors' binding differ by over 2 eV. The precursor's carbon has no sink in the model's main runs, so any that stays shuts the face, and limits the growth by assumption. A lack of deposition by the precursor alone, or a window's upper end, is therefore no sign that it's stable. In the other limit, if its carbon can also become graphite with no barrier, which may be too easy, the precursor alone first goes on depositing at 300 °C in rev-vdW-DF2. Only bare C atoms and chains become graphite, so any other fragments can jam the face, and delay that by over 100 K. Near or below the simulated amounts of N*, DFT's layers rebuild the face or react, so their saturation is unsure, and a real face may go on reacting.", "rev-vdW-DF2": {"outcomes": {"50 °C": "no growth of Mo, with solid MoC favoured", "75 to 200 °C": "no growth of Mo, with solid C favoured", "225 to 300 °C": "no growth of Mo, with solid MoC favoured", "325 °C": "no growth of Mo, with solid Mo2C favoured", "350 to 475 °C": "no growth of Mo, with solid MoC favoured", "500 to 650 °C": "no growth of Mo, with solid Mo2C favoured"}, "°C": [100, 150, 200, 250, 300, 350, 400], "Mo in a cycle": [0, 0, 0, 0, 0, 0, 0], "Mo from the precursor alone, with no sink for its carbon": [0, 0, 0.0085, 0.009, 0, 0, 0], "Mo from the precursor alone, if its residues can form solids, and its carbon graphite, with no barrier": [0, 0, 0.024, 0, 0.17, 1.3, 2.0], "C left in broken ligands by its first dose": [1.1, 5.2, 7.1, 7.9, 8.4, 10, 10], "at_400_°C_where_the_cycles_give_no_growth": {"left_on_each_nm2": {"N*": 6.9, "C2*": 5.1, "O*": 1.6, "Mo*": 0.97}, "most_limiting_step": "The face is still slowly filling with C, of which the doses remove less than they bring."}}, "r²SCAN+rVV10": {"outcomes": {"50 to 225 °C": "no growth of Mo, with solid C favoured", "250 to 600 °C": "no growth of Mo, with solid MoC favoured", "625 to 650 °C": "no growth of Mo, with solid Mo2C favoured"}, "°C": [100, 150, 200, 250, 300, 350, 400], "Mo in a cycle": [0, 0, 0, 0, 0, 0, 0], "Mo from the precursor alone, with no sink for its carbon": [0.013, 0, 0, 0, 0, 0, 0], "Mo from the precursor alone, if its residues can form solids, and its carbon graphite, with no barrier": [0.013, 0, 0.025, 0.01, 0.014, 7.9, 46], "C left in broken ligands by its first dose": [0.3, 3.6, 5.0, 8.2, 7.8, 8.5, 9.7], "at_400_°C_where_the_cycles_give_no_growth": {"left_on_each_nm2": {"N*": 8.2, "C2*": 4.7, "O*": 2.4, "Mo*": 0.56}, "most_limiting_step": "The face is still slowly filling with C, of which the doses remove less than they bring."}}, "optB88-vdW": {"outcomes": {"50 to 200 °C": "no growth of Mo, with solid C favoured", "225 °C": "no growth of Mo, with solid MoC favoured", "250 °C": "no growth of Mo, with solid MoO2 favoured", "275 °C": "no growth of Mo, with solid MoC favoured", "300 to 350 °C": "no growth of Mo, with solid MoO2 favoured", "375 to 450 °C": "no growth of Mo, with solid MoC favoured", "475 to 650 °C": "no growth of Mo, with solid Mo2C favoured"}, "°C": [100, 150, 200, 250, 300, 350, 400], "Mo in a cycle": [0, 0, 0, 0, 0, 0, 0], "Mo from the precursor alone, with no sink for its carbon": [0.012, 0, 0.013, 0, 0, 0, 0], "Mo from the precursor alone, if its residues can form solids, and its carbon graphite, with no barrier": [0.013, 0, 0.04, 0.35, 5.1, 37, 180], "C left in broken ligands by its first dose": [0.48, 5.0, 6.2, 7.7, 8.3, 9.1, 9.1], "at_400_°C_where_the_cycles_give_no_growth": {"left_on_each_nm2": {"N*": 7.5, "C2*": 4.8, "O*": 2.1, "Mo*": 1.2}, "most_limiting_step": "The face is still slowly filling with C, of which the doses remove less than they bring."}}, "RPBE": {"outcomes": {"50 to 150 °C": "no growth of Mo, with solid C favoured", "175 to 600 °C": "no growth of Mo, with solid Mo2C favoured", "625 to 650 °C": "self-limited growth, with solid Mo2C favoured"}, "°C": [100, 150, 200, 250, 300, 350, 400], "Mo in a cycle": [0.0095, 0, 0, 0, 0, 0, 0.009], "Mo from the precursor alone, with no sink for its carbon": [0.0064, 0, 0, 0, 0, 0, 0.023], "Mo from the precursor alone, if its residues can form solids, and its carbon graphite, with no barrier": [0.0074, 0.015, 0.01, 0, 0, 0, 0.23], "C left in broken ligands by its first dose": [0.04, 2.2, 8.6, 7.8, 7.8, 8.2, 8.5], "at_400_°C_where_the_cycles_give_no_growth": {"left_on_each_nm2": {"C2*": 5.8, "N*": 4.0, "Mo*": 1.9, "C*": 0.056}, "most_limiting_step": "HCN* → HCN(g), in the dose and purge of NH3. Its barrier on the bare face is 1.91 eV. Made ten times faster both ways, it raises the growth a few cycles later from 0.009 to 0.019, the most of 33 tried that pile up no residue. Over the last 20 of 200 more cycles the mean growth is 0.02 with that haste, and 0.009 without."}}, "rev-vdW-DF2, if every adsorbate crowds every other": {"50 to 125 °C": "no growth of Mo, with solid C favoured", "150 to 425 °C": "no growth of Mo, with solid MoC favoured", "450 to 550 °C": "no growth of Mo, with solid C favoured", "575 to 625 °C": "no growth of Mo, with solid MoC favoured", "650 °C": "no growth of Mo, with solid Mo2C favoured"}}, "one_simulated_cycle": {"about": "Cycle 100 of rev-vdW-DF2's simulation at 400 °C, on each nm². Only the largest amounts are given.", "doses": [{"dose": "MoCp(CO)2(NO)", "gases_given_off_less_taken_up": {"N2(g)": 0.13}, "left_after_its_purge": {"N*": 6.7, "C2*": 5.1, "O*": 1.6, "Mo*": 0.97}}, {"dose": "NH3", "gases_given_off_less_taken_up": {"H2(g)": 15000, "NH3(g)": -9700, "N2(g)": 4900}, "left_after_its_purge": {"N*": 6.9, "C2*": 5.1, "O*": 1.6, "Mo*": 0.97}}]}, "simulated_window_up_to_400_°C": {"rev-vdW-DF2": "none", "r²SCAN+rVV10": "none", "optB88-vdW": "none", "RPBE": "none", "agreement": "No functional has one.", "rev-vdW-DF2, if every adsorbate crowds every other": "none"}}